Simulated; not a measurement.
{"formula": "LiRhGa5", "space_group": "P4/mmm", "property": "orbital make-up of the electronic states", "method": {"name": "r²SCAN, with Löwdin's projections of the states", "program": "our DFT code", "known_error": "In our tests on 61 crystals, our DFT code and VASP agreed within 0.05 eV on a centre and 1 point on a share nine times in ten, but another choice of orbitals often changes a share by 10 to 60% of itself, and typically moves a centre by 0.1 eV, or by 0.3 for an early metal's d and 0.7 for a metal's p."}, "notes": ["Our DFT code projects the states on free atoms' orbitals, made orthogonal by Löwdin's method, and our own script averages over energy, so counts and shares are approximate.", "A shell's centre is the mean energy of the middle 80% of its filled states, over all its element's atoms, and its marks are the means around their 10% and 90% points. Its count includes its share of the bonds, so a formally empty shell has one too.", "Energies are from the Fermi level, and states are counted down to −12 eV, or −17 for Ga 4s and Ga 4p. A shell may have gaps between its marks, so its centre is a mean and needn't be a level. Weight in a distant band can pull a mark far out, and the centre too.", "Densities of states are of both spins, and are converged to about 5%, except beside narrow peaks and in dips. Those at the Fermi level are averaged over about 0.1 eV, so beside a steep edge they take in its tail.", "The rest of the states lies in shells that aren't named, such as most elements' outer s, or in no orbital, as between the atoms. Most metals' empty p shells aren't projected on, so their neighbours' counts and shares take in part of that weight."], "structure": {"cell": {"a": 4.31, "c": 6.076}, "sites": [["Li", "1a", 0, 0, 0], ["Rh", "1b", 0, 0, 0.5], ["Ga", "1c", 0.5, 0.5, 0], ["Ga", "4i", 0, 0.5, 0.2796]], "relaxed_in": "r²SCAN", "starting_structure": "a calculated one from the Alexandria database"}, "values": {"filled_shells": {"Rh 4d": {"electrons_per_atom": 8.4, "centre_eV": -3.04, "lower_mark_eV": -5.1, "upper_mark_eV": -1.3}, "Ga 4s": {"electrons_per_atom": 1.1, "centre_eV": -6.52, "lower_mark_eV": -9.9, "upper_mark_eV": -2.0}, "Ga 4p": {"electrons_per_atom": 2.0, "centre_eV": -3.88, "lower_mark_eV": -8.6, "upper_mark_eV": -0.8}}, "states_at_the_fermi_level_per_eV_per_atom": 0.34, "mean_states_per_eV_per_atom_in_ranges_from_the_fermi_level": {"−1.5 to 0 eV": 0.35, "−0.3 to 0 eV": 0.32, "0 to 0.3 eV": 0.3, "0 to 1.5 eV": 0.3}, "shares_at_the_fermi_level_percent": {"Ga 4p": 57, "Ga 4s": 22, "Rh 4d": 17, "the rest": 4}, "states_at_the_fermi_level_per_eV_per_atom_of_its_element": {"Rh 4d": 0.4, "Ga 4s": 0.11, "Ga 4p": 0.28}}, "ground_state": {"method": "r²SCAN", "program": "our DFT code", "energy_above_hull_meV_per_atom": 31, "magnetic_order": "none"}, "notes_on_the_results": {"notes": ["Within 1.5 eV of the Fermi level the density of states, per eV and atom and averaged over about 0.1 eV, is highest (0.48) at −1.35 eV. Within 1.5 eV of the Fermi level it is lowest (0.25) at +0.65 eV."]}, "run_times": {"this_property": ["Our DFT code, r²SCAN single point with density of states (7 atoms, 384 k-points, 2,475-point k-mesh for the density of states): 54 s on 4 vCPUs (Intel Xeon)."]}}